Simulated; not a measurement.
{"formula": "Y2RhCu", "space_group": "Amm2", "property": "optical response and colour of a metal", "method": {"name": "r²SCAN", "program": "dft", "known_error": "In our tests on 21 metals, its reflectance near 633 nm missed the measured one by 4 percentage points in the median, but by 19 to 28 in copper, TiN and AuAl₂, and in an earlier test by 38 in VN."}, "notes": ["The spectrum is that of independent particles, without local fields or spin–orbit coupling. The free electrons' damping isn't calculated, but taken as 0.1 eV. The transitions between bands are smeared by 0.1 eV, and their lifetimes, which would smooth peaks and dips, are left out.", "A reflectance is a flat surface's at normal incidence, and the colour is that of its mirror reflection in daylight. They and ε are means over polarisations. The film is free-standing and has that mean ε, and the sunlight is AM1.5G. The sphere is far smaller than the wavelength, and a value for a range is a mean over photon energy.", "r²SCAN puts the filled d bands of Cu too high, so any transitions from them begin too low, in a true metal by some tenths of an eV.", "The lowest plasmon is taken as the first energy at which ε₁ rises through zero with an ε₂ under 2, or under 5 if that zero is sharp. The strongest peak of energy loss can lie far higher. Over 8 eV ε₁ often grazes zero, so the plasmon can be many eV wide, and another zero could have counted. Its energy hasn't been tested against measurement."], "caution": "The crystal's structure or ground state is in some doubt; see the notes after the results.", "structure": {"cell": {"a": 4.304, "b": 3.82, "c": 10.386}, "sites": [["Y", "2a", 0, 0, 0], ["Y", "2b", 0.5, 0, 0.2781], ["Rh", "2a", 0, 0, 0.7189], ["Cu", "2b", 0.5, 0, 0.5668]], "relaxed_in": "r²SCAN", "starting_structure": "a calculated one from the Alexandria database"}, "values": {"unscreened_plasma_energy_of_free_electrons_eV": 4.2, "least_unscreened_plasma_energy_over_polarisations_eV": 3.39, "polarisation_of_plasmon_and_onset": "along a", "lowest_plasmon_eV": 11.99, "interband_onset_eV": null, "reflectance_percent": {"450 nm": 51, "550 nm": 52, "633 nm": 54, "650 nm": 54}, "permittivity_at_633_nm": {"ε1": -2.0, "ε2": 17}, "interband_ε2": {"0.5 eV": 39, "0.75 eV": 41, "1 eV": 28, "1.25 eV": 34, "1.5 eV": 22, "2 eV": 16, "3 eV": 12, "5 eV": 5.4}, "plasmonic_quality_−ε1/ε2_at_633_nm": 0.12, "colour_CIELAB": {"L*": 78, "a*": 0, "b*": 1, "C*": 1}, "sunlight_absorbed_by_an_opaque_piece_percent": 41, "daylight_through_a_10_nm_film_percent": 27, "width_of_hyperbolic_range_eV": 0.0, "absorption_of_a_small_sphere_in_water_um2_per_um3": {"400 to 700 nm": 18, "700 to 1350 nm": 5.7}, "mean_interband_ε2_from_800_to_2500_nm": 33}, "ground_state": {"method": "r²SCAN", "program": "dft", "energy_above_hull_meV_per_atom": 15, "magnetic_order": "none"}, "notes_on_the_results": {"notes": ["The free electrons' plasma energy is 4.20 eV (4.8 along a, 4.3 along b and 3.4 along c). The plasmon is given for light polarised along a, where the crystal conducts best. That polarisation's ε₁ first rises through zero at 5.98 eV, but with an ε₂ of 3.9 that is too damped to count as a plasmon. With such a loss a zero counts only if its width is under a fifth of its energy, and this one's width is more than that energy. The lowest zero that is sharp, or has little loss, is the plasmon at 11.99 eV.", "For light polarised along a, the ε₂ of the transitions between bands is already over 1 at 0.3 eV, the lowest energy that is looked at, so no onset is given. A clear window, in which it stays under 1 just above the plasmon, is looked for only where the plasmon lies under 5 eV.", "At 633 nm, by axis, ε is −4.3 + 18i along a, −3.9 + 16i along b and 2.2 + 17i along c. Depending on the polarisation, it reflects 57% along a, 55% along b and 49% along c, a contrast of 8 points.", "The absorption of a small sphere of it in water has no strong, clear peak between 0.5 and 5 eV, but rises to 96 μm² per μm³ by 5 eV. The sphere's plasmon needs ε₁ near −3.5 and a small ε₂.", "From 0.43 eV to 1.26 eV, ε₁ is negative for one polarisation and positive for another, and that is the widest of several such stretches. But to count as hyperbolic it has to be larger in size than ε₂ in both, and no such range is 0.05 eV wide. Within that stretch it comes nearest at 0.60 eV, where ε is −50 + 41i along a, −11 + 60i along b and 15 + 49i along c.", "The remaining notes are on the crystal's structure and ground state.", "The crystal lies 15 meV per atom above another structure of this formula, one from OQMD in space group P2_1/m."]}, "run_times": {"this_property": ["r²SCAN single point with independent-particle optics (4 atoms, 756 k-points, 378-point k-mesh for the optics, 70 bands, k·p interpolation between the k-points): 59 s on 4 vCPUs (AMD EPYC)."]}}